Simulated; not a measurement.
{"solid": "Rh3Si4", "about": "A crystal that was tested as a rival to conductors in their atomic layer deposition. It may be unstable, or no solid at these temperatures. It was relaxed from a database's structure, with no shaking. No other forms were searched, so this needn't be the lowest or the usual one.", "method": "Plane-wave PAW DFT, with no Hubbard U or spin–orbit coupling. rev-vdW-DF2 made the structures, and the other functionals are single points on those. Each energy had a search for lower electronic states, and is extrapolated to no smearing. optB88-vdW is close kin to rev-vdW-DF2, so their agreement shows little, and RPBE has no dispersion, which leaves layered and molecular crystals strained or unbound. Every functional's thermal terms come from rev-vdW-DF2's harmonic phonons (by phonopy), at a fixed volume, with no electronic, magnetic or configurational entropy. Melting, sublimation and other changes of phase are ignored.", "lab_check": "Against 26 measured enthalpies of formation of silicides and aluminides, the mean absolute error was 0.032 eV an atom (5.9% of the mean size) in rev-vdW-DF2, 0.046 (8.6%) in r²SCAN+rVV10, 0.049 (9.1%) in optB88-vdW and 0.026 (4.8%) in RPBE. In rev-vdW-DF2, 226 differences between them of over 0.1 eV an atom (0.29 on average) were 15% off, and 100% had the right sign. So rev-vdW-DF2 met our pass mark (0.07 eV an atom and 15%, with differences under 50% off and 85% right in sign). Other solids weren't checked.", "formation_in_eV_an_atom": {"from": "solid Rh and solid Si", "static_energy": {"rev-vdW-DF2": -0.672, "r²SCAN+rVV10": -0.739, "optB88-vdW": -0.606, "RPBE": -0.688}, "agreement_on_that": "The methods agree on the sign, and range over 0.13 eV an atom, or 20% of their mean.", "enthalpy_at_298_K": {"rev-vdW-DF2": -0.673, "r²SCAN+rVV10": -0.74, "optB88-vdW": -0.608, "RPBE": -0.69}, "free_energy_at_200_°C": {"rev-vdW-DF2": -0.673, "r²SCAN+rVV10": -0.739, "optB88-vdW": -0.607, "RPBE": -0.689}, "free_energy_at_300_°C": {"rev-vdW-DF2": -0.673, "r²SCAN+rVV10": -0.739, "optB88-vdW": -0.607, "RPBE": -0.689}, "free_energy_at_400_°C": {"rev-vdW-DF2": -0.673, "r²SCAN+rVV10": -0.739, "optB88-vdW": -0.607, "RPBE": -0.689}}, "in_rev-vdW-DF2": {"space_group": "Pnma (62)", "volume_in_Å³_an_atom": 14.36, "shortest_distances_in_Å": {"Rh–Rh": 2.894, "Rh–Si": 2.329, "Si–Si": 2.596}, "structure": {"cell": {"a_Å": 18.9, "b_Å": 3.641, "c_Å": 5.842, "alpha": 90.0, "beta": 90.0, "gamma": 90.0}, "fractional_positions": "Si 0.1431 0.2500 0.3888; Si 0.8569 0.7500 0.6112; Si 0.3569 0.7500 0.8888; Si 0.6431 0.2500 0.1112; Si 0.2323 0.7500 0.2207; Si 0.7677 0.2500 0.7793; Si 0.2677 0.2500 0.7207; Si 0.7323 0.7500 0.2793; Si 0.4098 0.2500 0.4316; Si 0.5902 0.7500 0.5684; Si 0.0902 0.7500 0.9316; Si 0.9098 0.2500 0.0684; Si 0.0493 0.7500 0.4791; Si 0.9507 0.2500 0.5209; Si 0.4507 0.2500 0.9791; Si 0.5493 0.7500 0.0209; Rh 0.0320 0.2500 0.1872; Rh 0.9680 0.7500 0.8128; Rh 0.4680 0.7500 0.6872; Rh 0.5320 0.2500 0.3128; Rh 0.1762 0.2500 0.0046; Rh 0.8238 0.7500 0.9954; Rh 0.3238 0.7500 0.5046; Rh 0.6762 0.2500 0.4954; Rh 0.3255 0.2500 0.1156; Rh 0.6745 0.7500 0.8844; Rh 0.1745 0.7500 0.6156; Rh 0.8255 0.2500 0.3844"}, "phonons": {"atoms_in_the_supercell": 112, "highest_in_cm⁻¹_with_no_LO–TO_splitting": 451, "zero_point_energy_in_eV_an_atom": 0.047, "entropy_at_298_K_in_J/K_a_mole_of_formula_units": 171.7}}, "run_times": ["rev-vdW-DF2 relaxation of a crystal (28 atoms): 16 s on 16 vCPUs (AMD EPYC).", "rev-vdW-DF2 single point, with a search for lower electronic states (28 atoms): 39 s on 16 vCPUs (AMD EPYC).", "r²SCAN+rVV10 single point, with a search for lower electronic states (28 atoms): 60 s on 16 vCPUs (AMD EPYC).", "optB88-vdW single point, with a search for lower electronic states (28 atoms): 54 s on 16 vCPUs (AMD EPYC).", "RPBE single point, with a search for lower electronic states (28 atoms): 30 s on 16 vCPUs (AMD EPYC).", "rev-vdW-DF2 forces for phonopy's finite displacements, in the DFT code (112 atoms): 1,021 s on 16 vCPUs (AMD EPYC)."]}